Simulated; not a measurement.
{"formula": "Nd3MnGaS7", "space_group": "P6_3", "property": "refractive index and optical absorption", "method": {"name": "r²SCAN by independent particles, moved to HSE06's gap, without excitons, local fields, phonons or spin–orbit coupling", "program": "our DFT code", "known_error": "We have no test on magnets or with 4f electrons held in the core, and in our tests on 54 other crystals with direct gaps over 1.2 eV, it missed the refractive index measured below the gap by 3% on average."}, "notes": ["In a magnet one shift for all transitions is crude, and those within an ion's own shell, which colour many such crystals, are missing. The 4f electrons of Nd are held in the core, so every transition from or to them is missing, and the real crystal can absorb light below these onsets.", "The onsets share the error of HSE06's gap. In our tests on eight chalcogenides of divalent manganese, HSE06 missed the measured gap by 0.3 eV on average, and was about 1 eV too narrow in the one oxide.", "Coordinates of k are in the reciprocal axes of the conventional cell.", "The remaining notes are on the crystal's structure and ground state.", "Nd is calculated as trivalent, with its 4f electrons held in the core, so their moment and levels are left out. Its PAW file is pslibrary's, regenerated with an added f projector that was set by agreement with VASP.", "r²SCAN can choose the wrong magnetic order, or give one to a crystal that really has none."], "caution": "The crystal's structure or ground state is in some doubt; see the notes after the results.", "structure": {"cell": {"a": 10.011, "c": 6.154}, "sites": [["Nd", "6c", 0.1483, 0.3772, 0], ["Mn", "2a", 0, 0, 0.3019], ["Ga", "2b", "1/3", "2/3", 0.4212], ["S", "2b", "1/3", "2/3", 0.7854], ["S", "6c", 0.0963, 0.2375, 0.5658], ["S", "6c", 0.0953, 0.5754, 0.2711]], "relaxed_in": "r²SCAN", "starting_structure": "a calculated one from the Materials Project"}, "values": {"refractive_index_at_long_wavelengths": 2.51, "electronic_permittivity": 6.3, "refractive_index_at_589_nm": 2.65, "refractive_index_at_589_nm_by_polarisation": {"across c": 2.64, "along c": 2.69}, "birefringence_at_long_wavelengths": 0.025, "birefringence_at_589_nm": 0.048, "abbe_number": 12, "onset_of_direct_absorption_at_1_per_μm_eV": 2.96, "onset_above_band_gap_eV": 0.11, "onset_of_direct_absorption_at_10_per_μm_eV": 3.42, "direct_absorption_at_589_nm_per_μm": 0, "efficiency_of_an_ideal_solar_cell_0.5_μm_thick_by_direct_absorption_percent": 4.9}, "ground_state": {"method": "r²SCAN", "program": "our DFT code", "energy_above_hull_meV_per_atom": 0, "magnetic_order_without_4f_moments": "antiferromagnetic"}, "notes_on_the_results": {"notes": ["Every transition is moved up by 0.96 eV, which makes the least direct gap 2.96 eV, as in HSE06. The band gap in HSE06 is 2.84 eV, and without phonons nothing is absorbed between the two.", "The transition across r²SCAN's least direct gap, at a point near k = (0.3, 0.07, 0.44), is weak: its Kane energy 2|p|²/m is 0.04 eV, as a mean over polarisations (0.03 across c and 0.05 along c). The first transition at that point whose mean Kane energy is 1 eV or more lies 2.00 eV higher.", "Up to 10 eV, the mean ε₂, smoothed, has peaks of 2.4 at 3.6 eV and 11 at 6.9 eV.", "Sunlight (AM1.5G) offers 2.8 mA/cm² above the band gap of 2.84 eV, of which a film 500 nm thick on a mirror, with no reflection at its front, absorbs 2.1 by direct transitions. With only the radiative loss of a perfect absorber with that gap, a film's efficiency would be 4.9%.", "The remaining notes are on the crystal's structure and ground state.", "Without a U, the gap in r²SCAN of a compound with moments on an open d shell can be several times too narrow."]}, "run_times": {"this_property": ["Our DFT code, HSE06 single point with band energies (24 atoms, 16 k-points, bands at 2 k-points, spin-polarised): 8.3 min on 16 vCPUs (AMD EPYC).", "Our DFT code, r²SCAN single point with independent-particle optics, 2 runs (24 atoms, 96 k-points, spin-polarised): 2.2 min (1 k-point for the optics, 80 empty bands) and 49 min (140 empty bands) on 16 vCPUs.", "Together these used 16 vCPU-hours."]}}